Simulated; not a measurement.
{"material": "amorphous MgTiO₃ on Si", "family": "amorphous insulators on silicon, germanium and other cubic channels", "design": {"channel": "Si", "host": "Mg", "guest": "Ti", "share": 0.5, "nitrogen": 0}, "what": "band alignment of amorphous MgTiO₃ and Si(001), as the mean of 10 stacks", "method": "A stack is periodic, with two abrupt interfaces on Si(001), and has no native oxide, interlayer, hydrogen or fixed charge. The insulator has just enough extra anions to take the electrons of the faces' cut bonds. The insulator was melted and quenched between the faces by the learned potential PET-MAD, with every mass set to 25 u, under restraints that keep the channel whole, its back bonds free of anions, the anions apart and the film unpolarised. Then r²SCAN relaxed it for up to about eight steps at one k-point, with the channel's inner planes held, and lined up the two sides by the potentials at their atoms. The insulator's edges are medians over 6 cells of the glass alone, which PET-MAD quenched and r²SCAN relaxed. They are from PBE0 with 1/ε∞ of exact exchange, in one snapshot of PET-MAD's zero-point and 300 K vibrations. The channel's edges are HSE06's at r²SCAN's lattice, with the valence edge raised as spin–orbit coupling raises r²SCAN's. The code is our DFT code, but for the channel's lattice and spin–orbit shift and the glass's ε∞, which are VASP's. The optical permittivity is from r²SCAN in VASP.", "check_against_measurements": {"summary": "This method failed its check, against internal photoemission from one group on 12 channels and photoemission from seven groups on silicon. Between channels, a change in the insulator's conduction edge over the channel's valence edge was 0.68 eV off (root mean square), where 0.5 was allowed and predicting no change gives 0.70. A change of insulator was 0.69 eV off for electrons, against 0.64, and 0.87 for holes, against 0.92. Without silica, both were about twice as far off as predicting no change. Against internal photoemission, the conduction edges of insulators other than silica lay 0.5 eV too low on silicon, on average, and 0.5 eV too high on germanium. Barriers for holes were 0.7 eV too high on average, and Al₂O₃'s and HfO₂'s on silicon 0.9 to 2.3 eV too high. Nine of the alloy channels weren't compared, SiGe among them. The channel's gap, which the barrier for electrons subtracts, is unchecked, as are the density, the permittivity and the bonds.", "properties": {}}, "caveats": ["The potential feels no long-range field, and it sets where the ions near the interface end up, and so the interface's dipole. Melting eight pairs again in r²SCAN moved their mean barriers by up to 0.7 eV, and the standard errors leave that out.", "A stack has a gap if r²SCAN gives it over 0.3 eV at its one k-point. The others are averaged in, and the mean is unsound if they are the majority.", "By our own rule, a cell is partly crystallised if its cations' strongest Bragg peak is over half a perfect crystal's. Glassy ones have 0.15 to 0.4 of it, and some lie between.", "The hybrid's gaps of these glasses can miss those of real films by about 2 eV either way. Silica's is 9.9 eV against a measured 8.9 (Afanas'ev and Stesmans, 2000)."], "against_photoemission": "This very pair wasn't compared. In the check's MgO on Si, the insulator's conduction edge over the channel's valence edge is 0.80 eV below one group's measured value, and the barrier for holes is 0.31 eV above what follows from that group's gap of the insulator. In the check's TiO₂ on Si, the barrier for holes is 1.13 eV above one group's measured value. This design may miss by another amount.", "percent_of_stacks_with_a_gap": 60.0, "channel_gap_ev": 1.117, "values": {"electron_barrier_ev": 0.495, "hole_barrier_ev": 3.624, "insulator_gap_ev": 5.236, "density_g_cm3": 3.357, "optical_permittivity": 3.924}, "standard_errors_of_sampling": {"electron_barrier_ev": 0.1, "hole_barrier_ev": 0.096, "insulator_gap_ev": 0.089, "density_g_cm3": 0.037, "optical_permittivity": 0.08}, "standard_deviation_between_stacks_ev": 0.266, "with_the_glass_edges_from": {"r2scan": {"electron_barrier_ev": -0.343, "hole_barrier_ev": 2.656}, "hse06": {"electron_barrier_ev": 0.25, "hole_barrier_ev": 3.371}, "dielectric_dependent_pbe0_at_rest": {"electron_barrier_ev": 0.62, "hole_barrier_ev": 3.784}}, "partly_crystallised_but_counted_with_the_rest": {"stacks": "0 of 10", "cells_of_the_glass": "0 of 6"}, "definitions": "The barrier for holes is the channel's valence edge less the insulator's, and that for electrons is the insulator's conduction edge less the channel's. By our own rule, the glass's valence edge passes over one filled level for every 20 anions, which in oxides usually puts it 0.2 to 0.7 eV under the highest, and with nitrogen can put it further. Its conduction edge passes over up to as many empty levels that are spread over fewer than ten atoms.", "run_times": ["r²SCAN and HSE06 on the channel's crystal in our DFT code (8 atoms): 26 s on 16 vCPUs (Intel Xeon).", "melt, quench and vibrations of the glass with PET-MAD, 6 runs (115 atoms): 2,374 to 3,459 s each on 4 vCPUs (AMD EPYC).", "r²SCAN relaxation of the glass in our DFT code, 6 runs (115 atoms): 113 to 442 s each on 16 vCPUs (AMD EPYC, Intel Xeon).", "levels of the glass in our DFT code, once with HSE06 and twice with dielectric-dependent PBE0, 6 runs (115 atoms): 313 to 863 s each on 16 vCPUs (AMD EPYC, Intel Xeon).", "melt and quench of the insulator on the channel with PET-MAD, 10 runs (229 atoms): 734 to 1,355 s each on 16 vCPUs (AMD EPYC, Intel Xeon).", "r²SCAN relaxation of the stack in our DFT code, 10 runs (229 atoms): 130 to 315 s each on 16 vCPUs (AMD EPYC, Intel Xeon)."]}